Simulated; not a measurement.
{"formula": "Sr2ZnSbP", "space_group": "Cmc2_1", "property": "Seebeck coefficient against doping and temperature", "of": {"carriers": "holes"}, "method": {"name": "Boltzmann equation at a constant relaxation time, on r²SCAN's bands with spin–orbit coupling and without rVV10", "program": "The DFT code and BoltzTraP2 26.3.1", "known_error": "In our tests on 18 doped crystals with gaps under 1 eV in r²SCAN, it missed 76 measured coefficients by 24 μV/K in the median, and nine in ten by under 100. Our checks add no k-points between the lines that a note describes, so a value can occasionally be off by several times what they show, above all where many bands cross near an edge, as in a supercell."}, "notes": ["The undoped values hang on the gap, and the coefficient above all on the assumption that electrons and holes have the same relaxation time. At 300 K they hold only for a perfect crystal, since a real one's defects can outnumber so few carriers.", "Each mass is that of one parabolic band with as many holes and the same conductivity or Seebeck coefficient. Those are of the holes alone, and count the undoped crystal's own among them.", "The values without an axis are for grains of all orientations side by side.", "While one sign of carrier conducts, the coefficient depends on how the relaxation time changes with energy, and not on its length. The second set of values has scattering in proportion to the density of states, which in doped crystals missed measurements by more, nearly always falling short, and sometimes had the wrong sign.", "The highest power factor is sought among the dopings of 10¹⁷ to 10²¹ per cm³ that give the coefficient the carriers' own sign, and leave the Fermi level within 0.5 eV of the gap.", "Doping only moves the Fermi level in the static crystal's bands, which is crude at 10²¹ per cm³. Phonon drag and polarons are left out, and whether the crystal can be so doped or so heated isn't calculated."], "caution": "Some of these results are doubtful; see the notes after them.", "values": {"net_doping_per_cm3": [1e+18, 1e+19, 1e+20, 1e+21], "seebeck_coefficient_microvolt_per_K": {"300 K": [346, 162, 50, null], "600 K": [251, 244, 96, null], "900 K": [116, 213, 138, null]}, "seebeck_coefficient_with_scattering_by_density_of_states_microvolt_per_K": {"300 K": [299, 117, 18, null], "600 K": [304, 188, 43, null], "900 K": [201, 198, 70, null]}, "seebeck_coefficient_by_axis_microvolt_per_K": {"a": {"300 K": [347, 162, 50, null], "600 K": [301, 246, 97, null], "900 K": [184, 240, 140, null]}, "b": {"300 K": [346, 164, 50, null], "600 K": [365, 248, 95, null], "900 K": [293, 272, 130, null]}, "c": {"300 K": [344, 161, 49, null], "600 K": [-4, 231, 95, null], "900 K": [-145, 56, 133, null]}}, "conductivity_over_relaxation_time_1e18_per_ohm_m_s": {"300 K": [0.11, 1.1, 8.5, null], "600 K": [0.2, 0.99, 8.1, null], "900 K": [0.8, 1.2, 7.4, null]}, "conductivity_over_relaxation_time_by_axis_1e18_per_ohm_m_s": {"a": {"300 K": [0.25, 2.4, 18, null], "600 K": [0.4, 2.1, 17, null], "900 K": [1.5, 2.5, 16, null]}, "b": {"300 K": [0.05, 0.48, 3.8, null], "600 K": [0.077, 0.44, 3.6, null], "900 K": [0.27, 0.49, 3.2, null]}, "c": {"300 K": [0.046, 0.44, 3.4, null], "600 K": [0.11, 0.4, 3.2, null], "900 K": [0.59, 0.61, 2.9, null]}}, "undoped_seebeck_coefficient_microvolt_per_K": {"300 K": 269, "600 K": 138, "900 K": 95}, "undoped_seebeck_coefficient_with_scattering_by_density_of_states_microvolt_per_K": {"300 K": 580, "600 K": 297, "900 K": 197}, "undoped_seebeck_coefficient_by_axis_microvolt_per_K": {"a": {"300 K": 414, "600 K": 227, "900 K": 169}, "b": {"300 K": 539, "600 K": 359, "900 K": 292}, "c": {"300 K": -239, "600 K": -187, "900 K": -169}}, "undoped_conductivity_over_relaxation_time_1e18_per_ohm_m_s": {"300 K": 0.002, "600 K": 0.15, "900 K": 0.78}, "undoped_conductivity_over_relaxation_time_by_axis_1e18_per_ohm_m_s": {"a": {"300 K": 0.0038, "600 K": 0.29, "900 K": 1.5}, "b": {"300 K": 0.00071, "600 K": 0.052, "900 K": 0.25}, "c": {"300 K": 0.0015, "600 K": 0.12, "900 K": 0.6}}, "undoped_carriers_of_each_sign_per_cm3": {"300 K": 1.2e+16, "600 K": 1.1e+18, "900 K": 6.1e+18}, "fermi_level_below_the_valence_band_top_eV": {"300 K": [-0.04, 0.04, 0.2, null], "600 K": [-0.11, -0.01, 0.19, null], "900 K": [-0.11, -0.06, 0.16, null]}, "conductivity_mass_in_electron_masses": {"300 K": [0.25, 0.26, 0.33, null], "600 K": [0.28, 0.29, 0.35, null], "900 K": [0.32, 0.33, 0.38, null]}, "seebeck_mass_in_electron_masses": {"300 K": [0.32, 0.32, 0.36, null], "600 K": [0.33, 0.34, 0.37, null], "900 K": [0.36, 0.36, 0.39, null]}, "highest_power_factor_over_relaxation_time_1e10_W_per_m_K2_s": {"300 K": 3.0, "600 K": 7.9, "900 K": 14}, "doping_at_that_power_factor_per_cm3": {"300 K": 1e+19, "600 K": 5e+19, "900 K": 1e+20}, "seebeck_coefficient_at_that_power_factor_microvolt_per_K": {"300 K": 136, "600 K": 138, "900 K": 131}, "gap_of_these_bands_eV": 0.35}, "structure": {"cell": {"a": 4.351, "b": 18.385, "c": 7.192}, "sites": [["Sr", "4a", 0, 0.0115, 0], ["Sr", "4a", 0, 0.1925, 0.2413], ["Zn", "4a", 0, 0.3741, 0.0696], ["Sb", "4a", 0, 0.1657, 0.7455], ["P", "4a", 0, 0.4282, 0.7765]], "relaxed_in": "r²SCAN+rVV10", "starting_structure": "a calculated one, made by putting other elements into a structure from the Materials Project or the Crystallography Open Database and relaxing it with the learned potential PET-OMat"}, "ground_state": {"method": "r²SCAN+rVV10", "program": "dft", "energy_above_hull_meV_per_atom": 0, "magnetic_order": "none"}, "notes_on_the_results": {"notes": ["The undoped crystal's own electrons and holes change the coefficient by 10 μV/K or more up to 10¹⁸ per cm³ at 600 K and up to 10¹⁹ at 900 K, and the second set's often at heavier doping and lower temperature too. Those values hang on the gap, and on giving electrons and holes the same relaxation time. r²SCAN usually makes a gap too narrow. HSE06 gives these bands a gap of 0.62 eV.", "The bands have a gap of 0.35 eV, against a gap of 0.38 eV without spin–orbit coupling.", "Within 0.3 eV of their top, the valence bands have maxima at Γ (one valley).", "The sums count the calculated bands' states within 1.2 eV of the band edges, with BoltzTraP2's limit on the Fermi function's argument (fd._FD_XMAX) set to 60. For the second set, our script finds the mean squared velocity at each energy in bins of 0.005 meV, on up to eight randomly shifted k-meshes.", "BoltzTraP2 interpolated the bands from 399 k-points that symmetry leaves distinct, and misses further points near the edges by about 2 meV. The crystal's lattice planes lie up to 9.2 Å apart, so each k-point near a band edge was put on a line of 16 across the zone, at right angles to those planes. As a check, the sums were repeated with lines of half as many, and with a Fourier series that is smoother from one line to the next, each time with other random shifts. That changes the given tables of Seebeck coefficients and conductivities by 1% or less, with a coefficient's size taken as at least 86 μV/K and at most 500.", "A null Seebeck coefficient at one doping is where the Fermi level would lie over 0.5 eV beyond the gap, which wasn't calculated.", "The remaining notes are on the crystal's structure and ground state.", "In r²SCAN+rVV10, a gap as narrow as this crystal's is often half the real one, or less."]}, "run_times": {"this_property": ["r²SCAN single point, 2 runs (10 atoms): 10 s (36 k-points) and 19 s (160 k-points) on 4 vCPUs (AMD EPYC).", "r²SCAN single point with band energies (10 atoms, 120 k-points, bands at 84 k-points): 14 s on 16 vCPUs (AMD EPYC).", "r²SCAN single point with band energies, 3 runs (10 atoms, 120 k-points): from 16 s (bands at 8 k-points) to 18 s (bands at 11 k-points) on 4 vCPUs (AMD EPYC), summing to 50 s.", "r²SCAN+SOC single point with band energies, 4 runs (10 atoms, 60 k-points): from 16 s (bands at 14 k-points) to 43 s (bands at 90 k-points) on 16 vCPUs (AMD EPYC), summing to 1.9 min.", "r²SCAN+SOC single point with band energies (10 atoms, 60 k-points, bands at 234 k-points): 2.2 min on 16 vCPUs (Intel Xeon).", "BoltzTraP2, band interpolation and Boltzmann transport, 3 runs (10 atoms, 12 bands): from 21 s (399 irreducible k-points) to 36 s (316 irreducible k-points) on 4 vCPUs (AMD EPYC), summing to 93 s.", "BoltzTraP2, band interpolation and search for valleys (10 atoms, 12 bands, 171 irreducible k-points): 7 s on 4 vCPUs (AMD EPYC).", "Together these used 82 vCPU-minutes."]}}